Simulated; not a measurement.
{"formula": "Cs2Ce2Se3S", "space_group": "P3m1", "property": "band gap", "method": {"name": "HSE06, without phonons or spin–orbit coupling", "program": "dft", "known_error": "We have no test on such magnets, and in our tests on 44 magnetic insulators of 3d metals HSE06 missed the measured gap by 0.7 eV on average."}, "notes": ["Whether the gap is direct is judged in the zone of the magnetic cell, which is twice as large as the crystal's primitive cell and folds its bands.", "The remaining notes are on the crystal's structure and ground state.", "r²SCAN leaves the 4f electron of trivalent Ce at the Fermi level, which can make an insulator a metal. A partly filled 4f shell has several states in r²SCAN, and a calculation can end in one that is up to 0.1 eV per atom above the lowest.", "r²SCAN+rVV10 can choose the wrong magnetic order, or give one to a crystal that really has none."], "caution": "The crystal's structure or ground state is in some doubt; see the notes after the results.", "structure": {"cell": {"a": 4.364, "c": 16.467}, "sites": [["Cs", "1a", 0, 0, 0], ["Cs", "1b", "1/3", "2/3", 0.4925], ["Ce", "1c", "2/3", "1/3", 0.2387], ["Ce", "1c", "2/3", "1/3", 0.7465], ["Se", "1a", 0, 0, 0.3373], ["Se", "1a", 0, 0, 0.6488], ["Se", "1b", "1/3", "2/3", 0.8446], ["S", "1b", "1/3", "2/3", 0.1511]], "relaxed_in": "r²SCAN+rVV10", "starting_structure": "a calculated one from the Open Quantum Materials Database"}, "values": {"band_gap_eV": 2.96, "gap_type": "direct", "least_direct_gap_eV": 2.96}, "ground_state": {"method": "r²SCAN+rVV10", "program": "dft", "energy_above_hull_meV_per_atom": 2, "band_gap_eV": 0.9, "magnetic_order": "antiferromagnetic", "kind_of_order_is_decided_in_this_method": false}, "notes_on_the_results": {"notes": ["HSE06's result is from a start with the d or f orbitals filled another way.", "From the usual start a spin turned over, and the run ended within 1 meV per atom of it, with no atom moved.", "The remaining notes are on the crystal's structure and ground state.", "The magnetic order is undecided, since the lowest states are too close to rank with confidence."]}, "run_times": {"this_property": ["HSE06 single point with band energies (16 atoms, 18 k-points, bands at 8 k-points, spin-polarised): 56 min on 16 vCPUs (Intel Xeon).", "HSE06 single point with band energies (16 atoms, 18 k-points, bands at 8 k-points, spin-polarised): 6.1 min on 32 vCPUs (AMD EPYC).", "PBEsol+U single point, 2 runs (16 atoms, 6 k-points, spin-polarised): 30 to 74 s each on 4 vCPUs (Intel Xeon).", "PBEsol+U search for the lowest filling of the orbitals (16 atoms, 6 k-points, spin-polarised, light settings): 96 s on 4 vCPUs (Intel Xeon).", "Together these used 18 vCPU-hours."]}}